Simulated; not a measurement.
{"formula": "Mg4SiS6", "space_group": "Cc", "property": "Pockels effect", "method": {"name": "r²SCAN perturbation theory for χ⁽²⁾, the Raman tensors, the Born charges and the vibrations at Γ, in a clamped cell at 0 K and at low optical frequency", "program": "The DFT code, with our own scripts for combining those by Veithen, Gonze and Ghosez's formula", "known_error": "In our tests on ten bulk crystals with gaps over 1.5 eV in r²SCAN, a main entry was typically 16% from the measured one and 0.6 to 1.3 times it, but three or four times off against films of AlN and GaN, and other entries were rougher."}, "notes": ["r is in Voigt's notation, with x along a, y along b and z normal to both. Symmetry gives the entries that aren't listed, and all change sign in the inverted crystal.", "Each largest value is over all polarisations of the light and directions of the field. The field's sense, which isn't given, is the one that makes r positive, and its parts' signs follow that.", "A field E changes the refractive index n by −n³rE/2.", "A direction in square brackets is a lattice vector's.", "The electrons' and the ions' parts are given for the six largest entries only.", "The remaining notes are on the crystal's structure and ground state.", "The gap in r²SCAN is typically 20 to 30% too narrow, by our tests."], "values": {"largest_r_pm_per_V": 0.78, "largest_n3r_pm_per_V": 6.9, "largest_n3r_over_the_permittivity_along_the_field_pm_per_V": 0.83, "of_the_largest_r": {"light_polarised": "along b", "field": "at θ = 17° from z and φ = 180° from x", "electrons_part_pm_per_V": -0.1, "ions_part_pm_per_V": 0.88, "clamped_permittivity_along_the_field": 8.31, "vibrations_that_give_most": [{"frequency_cm-1": 118, "part_pm_per_V": 0.3, "kinetic_energy": "49% on Mg and 49% on S"}, {"frequency_cm-1": 77, "part_pm_per_V": -0.28, "kinetic_energy": "57% on S, 31% on Mg and 12% on Si"}]}, "of_the_largest_n3r": {"light_polarised": "along [101]", "field": "at θ = 40° from z and φ = 0° from x", "refractive_index": 2.067, "r_pm_per_V": 0.78, "electrons_part_pm_per_V": 0.31, "ions_part_pm_per_V": 0.47, "vibrations_that_give_most": [{"frequency_cm-1": 118, "part_pm_per_V": 0.86, "kinetic_energy": "49% on Mg and 49% on S"}, {"frequency_cm-1": 91, "part_pm_per_V": 0.29, "kinetic_energy": "59% on S and 41% on Mg"}]}, "r_pm_per_V": {"r23": -0.75, "r31": -0.45, "r53": -0.36, "r13": -0.28, "r33": -0.25, "r21": 0.22, "r51": -0.2, "r42": 0.12, "r11": -0.05, "r62": -0.02}, "electrons_parts_pm_per_V": {"r23": 0.08, "r31": -0.24, "r53": -0.24, "r13": 0.05, "r33": -0.25, "r21": -0.1}, "ions_parts_pm_per_V": {"r23": -0.83, "r31": -0.21, "r53": -0.12, "r13": -0.32, "r33": 0.0, "r21": 0.32}, "refractive_indices_for_light_polarised": {"at θ = 57° from z and φ = 180° from x": 2.035, "along b": 2.062, "at θ = 33° from z and φ = 0° from x": 2.067}}, "structure": {"cell": {"a": 12.115, "b": 6.878, "c": 12.183, "beta": 110.7}, "sites": [["Mg", "4a", 0, 0.0857, 0], ["Mg", "4a", 0.1338, 0.3139, 0.3487], ["Mg", "4a", 0.3211, 0.385, 0.6918], ["Mg", "4a", 0.3477, 0.1105, 0.0028], ["Si", "4a", 0.0698, 0.2233, 0.7528], ["S", "4a", 0.1182, 0.472, 0.6771], ["S", "4a", 0.1373, 0.032, 0.206], ["S", "4a", 0.1434, 0.2693, 0.9368], ["S", "4a", 0.3236, 0.2433, 0.5073], ["S", "4a", 0.3843, 0.2693, 0.1959], ["S", "4a", 0.4514, 0.277, 0.8871]], "relaxed_in": "r²SCAN", "starting_structure": "a calculated one from the Alexandria database"}, "ground_state": {"method": "r²SCAN", "program": "dft", "energy_above_hull_meV_per_atom": 44, "magnetic_order": "none"}, "notes_on_the_results": {"notes": ["The electrons' response keeps r²SCAN's own gap, which is about 3.3 eV on its k-mesh, though a mesh can miss the band edges. The cell is clamped, as above its acoustic resonances, so the part that a piezoelectric strain adds is left out.", "An assumed error of 0.06 eV/Å² in the force constants could change the largest r by about 0.10 pm/V.", "An assumed error of 0.06 eV/Å² in the force constants could change the r in the largest n³r by about 0.12 pm/V.", "The ratio of n³r to the clamped permittivity along the field is largest for about the same light and field as r."]}, "run_times": {"this_property": ["r²SCAN DFPT Raman tensors and χ⁽²⁾ with their ground state (22 atoms, 18 k-points, 75-point k-mesh for the density and further k-points of its own for the field's response): 8.7 min on 16 vCPUs (Intel Xeon).", "r²SCAN DFPT Γ-point phonons, permittivity and Born charges with their ground state (22 atoms, 24 k-points, further k-points of its own for the field's response): 3.6 min on 4 vCPUs (AMD EPYC 9R45).", "Together these used 2.6 vCPU-hours."]}}